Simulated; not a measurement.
{"formula": "CaCu4Ge2", "space_group": "R-3m", "property": "relaxed structure and formation energy", "method": {"name": "r²SCAN", "program": "dft", "known_error": "On alloys and other crystals with few anions or none in our tests, it missed measured formation enthalpies by 0.05 eV per atom and volumes by 1.5% on average. Its competing phases and elements may have used any of our builds. Put on one zero, their energies agreed within 0.13 meV per atom in nine of ten, but about one magnetic run in fifty ended in another state."}, "notes": ["A learned potential took the relaxation's first steps, and DFT finished it. No distortion of lower symmetry was looked for, except any that an order of spins or orbitals brings, so the crystal may be unstable against one.", "The hull is built from a list of measured and predicted phases of these elements, in the same method. Most of those were relaxed by a learned potential and then loosely by DFT, which in a few left the potential's cell as it was.", "In our tests the cohesive energies of 22 transition metals missed by 0.4 eV per atom on average, and a compound carries its elements' errors in proportion.", "The states at the Fermi level are averaged over about 0.1 eV.", "A label such as Cu1 counts that element's sites, in the structure's order.", "The formation energy is relative to fcc Ca, fcc Cu and diamond Ge.", "Our list of phases has no other structure of this formula, so none was compared."], "values": {"formation_energy_eV_per_atom": -0.243, "energy_above_hull_meV_per_atom": 52, "cohesive_energy_eV_per_atom": 3.87, "band_gap_eV": 0.0, "states_at_fermi_level_per_eV_per_atom": 0.27, "unenhanced_sommerfeld_coefficient_mJ_per_K2_per_mol_of_atoms": 0.64, "density_g_per_cm3": 6.52, "volume_Å3_per_atom": 15.99, "magnetic_order": "none", "dimensions_of_bonding": 3, "is_polar": false, "nearest_neighbours_Å": {"Cu–Ge": 2.43, "Cu–Cu": 2.47, "Ca–Ge": 3.07}, "neighbours": {"Ca": "6 Ge at 3.07 Å and 8 Cu (2 at 3.34 and 6 at 3.50 Å)", "Cu1": "6 Cu (3 at 2.47 and 3 at 2.60 Å), 4 Ge (1 at 2.48 and 3 at 2.72 Å) and 1 Ca at 3.34 Å [3 more Cu at 3.00 Å]", "Cu2": "3 Ge at 2.43 Å, 4 Cu (3 at 2.47 and 1 at 2.61 Å) and 3 Ca at 3.50 Å [3 more Cu at 3.00 Å]", "Ge": "7 Cu (3 at 2.43, 1 at 2.48 and 3 at 2.72 Å) and 3 Ca at 3.07 Å"}, "lowest_mixture_of_other_formulas": [{"formula": "CaCu2Ge2", "space_group": "I4/mmm", "share_of_atoms": 0.714, "formation_energy_eV_per_atom": -0.414, "structure_is_from": "the Materials Project"}, {"formula": "Cu", "share_of_atoms": 0.286}], "energy_above_that_mixture_meV_per_atom": 52}, "structure": {"cell": {"a": 4.076, "c": 23.342}, "sites": [["Ca", "3a", 0, 0, 0], ["Cu", "6c", 0, 0, 0.143], ["Cu", "6c", 0, 0, 0.4441], ["Ge", "6c", 0, 0, 0.2491]], "relaxed_in": "r²SCAN", "before_relaxation": {"source": "a calculated one from the Alexandria database", "space_group": "R-3m", "cell": {"a": 4.135, "c": 23.256}, "sites": [["Ca", "3a", 0, 0, 0], ["Cu", "6c", 0, 0, 0.1421], ["Cu", "6c", 0, 0, 0.4423], ["Ge", "6c", 0, 0, 0.25]]}}, "notes_on_the_results": {"notes": ["The relaxed crystal is itself among the listed phases, one from Alexandria.", "No lower state came from starting with parallel spins."]}, "run_times": {"relaxation_and_ground_state": ["The learned potential PET-MAD, first guess at the structure, which DFT may not use (7 atoms): 11 s on 4 vCPUs (AMD EPYC).", "r²SCAN single point, 5 runs (7 atoms): from 7 s (338 k-points, light settings) to 12 s (338 k-points, spin-polarised, light settings) on 4 vCPUs (AMD EPYC), summing to 46 s.", "r²SCAN relaxation (7 atoms, 392 k-points, 5 steps): 19 s on 4 vCPUs (AMD EPYC).", "r²SCAN single point with band energies (7 atoms, 400 k-points, bands at 213 k-points): 21 s on 4 vCPUs (AMD EPYC).", "Together these used 6.5 vCPU-minutes."]}}